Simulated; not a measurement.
{"formula": "Ca2Au3ZnGa4", "space_group": "P-4m2", "property": "optical response and colour of a metal", "method": {"name": "r²SCAN", "program": "dft", "known_error": "In our tests on 21 metals, its reflectance near 633 nm missed the measured one by 4 percentage points in the median, but by 19 to 28 in copper, TiN and AuAl₂, and in an earlier test by 38 in VN."}, "notes": ["The spectrum is that of independent particles, without local fields or spin–orbit coupling. The free electrons' damping isn't calculated, but taken as 0.1 eV. The transitions between bands are smeared by 0.1 eV, and their lifetimes, which would smooth peaks and dips, are left out.", "A reflectance is a flat surface's at normal incidence, and the colour is that of its mirror reflection in daylight. They and ε are means over polarisations. The film is free-standing and has that mean ε, and the sunlight is AM1.5G. The sphere is far smaller than the wavelength, and a value for a range is a mean over photon energy. The dip is the lowest clear local minimum from 390 to 750 nm, and its place is only rough.", "r²SCAN puts the filled d bands of Au too high, so any transitions from them begin too low, in a true metal by some tenths of an eV.", "The lowest plasmon is taken as the first energy at which ε₁ rises through zero with an ε₂ under 2, or under 5 if that zero is sharp. The strongest peak of energy loss can lie far higher. Over 8 eV ε₁ often grazes zero, so the plasmon can be many eV wide, and another zero could have counted. Its energy hasn't been tested against measurement."], "structure": {"cell": {"a": 4.256, "c": 10.966}, "sites": [["Ca", "2g", 0, 0.5, 0.2463], ["Au", "1a", 0, 0, 0], ["Au", "2g", 0, 0.5, 0.6375], ["Zn", "1b", 0.5, 0.5, 0], ["Ga", "1c", 0.5, 0.5, 0.5], ["Ga", "1d", 0, 0, 0.5], ["Ga", "2g", 0, 0.5, 0.8671]], "relaxed_in": "r²SCAN", "starting_structure": "a calculated one from the Alexandria database"}, "values": {"unscreened_plasma_energy_of_free_electrons_eV": 6.07, "least_unscreened_plasma_energy_over_polarisations_eV": 5.46, "polarisation_of_plasmon_and_onset": "across c", "lowest_plasmon_eV": 11.89, "interband_onset_eV": null, "reflectance_percent": {"450 nm": 59, "550 nm": 67, "633 nm": 62, "650 nm": 60}, "permittivity_at_633_nm": {"ε1": -7.7, "ε2": 19}, "dip_in_reflectance": {"wavelength_nm": 680, "reflectance_percent": 58}, "interband_ε2": {"0.5 eV": 61, "0.75 eV": 37, "1 eV": 25, "1.25 eV": 18, "1.5 eV": 13, "2 eV": 18, "3 eV": 6.4, "5 eV": 5.6}, "plasmonic_quality_−ε1/ε2_at_633_nm": 0.4, "colour_CIELAB": {"L*": 85, "a*": -5, "b*": 6, "C*": 8}, "sunlight_absorbed_by_an_opaque_piece_percent": 30, "daylight_through_a_10_nm_film_percent": 27, "width_of_hyperbolic_range_eV": 0.0, "absorption_of_a_small_sphere_in_water_um2_per_um3": {"400 to 700 nm": 25, "700 to 1350 nm": 5.2}, "mean_interband_ε2_from_800_to_2500_nm": 28}, "ground_state": {"method": "r²SCAN", "program": "dft", "energy_above_hull_meV_per_atom": 8, "magnetic_order": "none"}, "notes_on_the_results": {"notes": ["The free electrons' plasma energy is 6.07 eV (6.3 across c and 5.5 along c). The plasmon is given for light polarised across c, where the crystal conducts best. With the transitions between bands, the lowest plasmon lies at 11.89 eV, where that polarisation's ε₁ rises through zero and ε₂, with the free electrons' part, is 1.1.", "Up to 8 eV, the mean ε₂ of the transitions between bands has local peaks of 19 at 2.0 eV and 8.3 at 3.9 eV. For light polarised across c, the ε₂ of the transitions between bands is already over 1 at 0.3 eV, the lowest energy that is looked at, so no onset is given. A clear window, in which it stays under 1 just above the plasmon, is looked for only where the plasmon lies under 5 eV.", "The absorption of a small sphere of it in water has no strong, clear peak between 0.5 and 5 eV, but rises to 88 μm² per μm³ by 5 eV. The sphere's plasmon needs ε₁ near −3.5 and a small ε₂.", "From 3.70 eV to 3.90 eV, ε₁ is negative for one polarisation and positive for another, and that is the widest of several such stretches. But to count as hyperbolic it has to be larger in size than ε₂ in both, and no such range is 0.05 eV wide. Within that stretch it comes nearest at 3.84 eV, where ε is −2.1 + 7.6i across c and 0.27 + 9.5i along c."]}, "run_times": {"this_property": ["r²SCAN single point with independent-particle optics (10 atoms, 294 k-points, 147-point k-mesh for the optics, 142 bands, k·p interpolation between the k-points): 1.7 min on 4 vCPUs (AMD EPYC)."]}}